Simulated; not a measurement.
{"formula": "CaWBO5", "space_group": "C2/c", "property": "lattice thermal conductivity", "of": {"temperature_K": 300}, "method": {"name": "harmonic phonons by finite displacements in r²SCAN+U", "program": "Our DFT code for the forces and phonopy 4.13 for the interpolation, with our own scripts for the force constants and sums", "known_error": "In our tests of r²SCAN, 11 of 136 crystals with a measured structure had an imaginary mode, and in 7 crystals whose lowest mode was at 20i to 73i cm⁻¹, VASP's lay within 9 cm⁻¹ of it."}, "notes": ["Wavevectors q are in the reciprocal axes of the conventional cell. After ≡ comes the shortest equivalent one.", "The values leave out spin–orbit coupling.", "The remaining notes are on the crystal's structure and ground state.", "The gap in r²SCAN+U may be too narrow, but a U on Mo or W can also open a gap in a crystal that is really a metal.", "The magnetic orders were compared without spin–orbit coupling, which is strong on W, and can change which is lowest.", "r²SCAN+U can choose the wrong magnetic order, or give one to a crystal that really has none.", "A U can give moments to a compound with one d electron that really has none, as it does the metal SrVO₃, and VO₂, whose ions really pair."], "caution": "Some of these results are doubtful; see the notes after them.", "values": {"conductivity_W_per_m_K": null}, "structure": {"cell": {"a": 6.366, "b": 8.403, "c": 7.167, "beta": 114.35}, "sites": [["Ca", "4e", 0, 0.3418, 0.25], ["W", "4a", 0, 0, 0], ["B", "4e", 0, 0.6871, 0.25], ["O", "4e", 0, 0.0763, 0.25], ["O", "8f", 0.0972, 0.2156, 0.6311], ["O", "8f", 0.1796, 0.4232, 0.8953]], "relaxed_in": "r²SCAN+U (U = 3 eV on W)", "starting_structure": "a calculated one from the Alexandria database"}, "ground_state": {"method": "r²SCAN+U", "program": "our DFT code", "energy_above_hull_meV_per_atom": 110, "magnetic_order": "antiferromagnetic"}, "notes_on_the_results": {"notes": ["No conductivity was calculated, since the Boltzmann equation needs every phonon to be real.", "There are imaginary modes at 6 of the 6 wavevectors that were calculated. The lowest calculated mode is 76i cm⁻¹ at the zone-boundary point q = (1, 0, 0) ≡ (0, 1, 0). It has 83% of its kinetic energy on Ca and 11% on W, and moves the atoms mostly along c. Ca moves furthest. So the crystal would distort at 0 K, unless zero-point motion prevents it. Heat can make such a structure stable, which harmonic phonons can't show.", "The remaining notes are on the crystal's structure and ground state.", "The lowest calculated mixture of competing phases rests on the fitted energy of W, with which that metal's compounds are usually off by 0.1 eV for each of its atoms, and seldom by over 0.3. Alloys and other metal-rich compounds of W are left out in r²SCAN+U, and one of them might lower the mixture."]}, "run_times": {"this_property": ["Our DFT code, r²SCAN+U single point, 123 runs (spin-polarised): from 26 s (32 atoms, 96 k-points) to 4.1 min (64 atoms, 48 k-points) on 16 vCPUs, summing to 2.9 h.", "Our DFT code, PBEsol+U single point, 2 runs (32 atoms, 24 k-points, spin-polarised): 24 to 28 s each on 4 vCPUs (Intel Xeon).", "Our DFT code, PBEsol+U single point (32 atoms, 120 k-points, spin-polarised): 14 s on 16 vCPUs (AMD EPYC).", "Our DFT code, PBEsol+U search for the lowest filling of the orbitals (32 atoms, 8 k-points, spin-polarised, light settings): 2.5 min on 4 vCPUs (Intel Xeon).", "Our DFT code, PBEsol+U relaxation (32 atoms, 24 k-points, spin-polarised, 6 steps): 12 s on 16 vCPUs (Intel Xeon).", "Our DFT code, PBEsol+U single point with band energies, 2 runs (32 atoms, 120 k-points, spin-polarised): 14 s (bands at 15 k-points) and 50 s (bands at 74 k-points) on 16 vCPUs.", "Our DFT code, PBEsol+U DFPT permittivity and Born charges with their ground state (32 atoms, 48 k-points, further k-points of its own for the field's response, spin-polarised): 1.8 min on 16 vCPUs (Intel Xeon).", "phonopy, phonon spectrum and thermal properties from given force constants (16 atoms): 5 s on 4 vCPUs (AMD EPYC).", "phonopy, phonon density of states from given force constants (16 atoms): 2 s on 4 vCPUs (AMD EPYC).", "Together these used 47 vCPU-hours."]}}